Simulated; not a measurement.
{"material": "P6₃22 Ni₃N(0001) on Fm-3m Yb(111)", "family": "joints between two conductors", "design": {"substrate": "Yb", "film": "Ni3N", "fit": 1}, "method": "Our DFT code. r²SCAN+rVV10 with PAW at 480 eV and a dipole correction, on two stoichiometric slabs that meet at one interface, in vacuum. Each slab is about 12 Å thick. The learned potential PET-MAD, with D3, thins the strained film, relaxes each slab's far face, and searches the placings of a few stored endings. It moves a magnetic metal, and some other magnets, only as a whole, and those thin as a usual metal does. For up to three pairs of endings, DFT then relaxes up to 6 Å on each side of the interface, with the rest of the film rigid, and the same atoms of each slab alone. The values are those of the pair with the highest work of separation less the cost of its two cuts, which is the potential's less what the bare slabs gain in DFT. The crystals were relaxed once beforehand in VASP's r²SCAN+rVV10, and PET-MAD ranked their faces.", "check_against_measurements": {"summary": "The works were compared with published values for 30 pairs. The 6 pairs of solid elements, whose values rest on estimated surface energies, were 0.27 J/m² off (root mean square), but the 24 of a metal on a carbide, nitride or boride, mostly measured as liquid drops and then raised by 28% (the median by which the solid metals' calculated surface energies exceed their liquids' measured surface tensions), were 1.3 J/m² too high on average, and their differences hardly beat predicting none (1.15 against 1.26 J/m²). The work functions of 41 faces, nearly all of elements, were 0.31 eV off, and 0.11 eV too low on average. Works between other compounds, and the distance, are unchecked. About a fifth of the library was added after this comparison: most of its magnets, ordered alloys and semimetals, every crystal of over 24 atoms, and those with Pr, Nd or a noble gas.", "properties": {"work of separation": {"bar": "missed, with an error in a change of 1.18 J/m², against a bar of 0.45 and 1.44 for predicting no change", "least_change_taken_as_resolved": "1.45 J/m²"}, "contact potential": {"bar": "missed, with an error in a change of 0.41 eV, against a bar of 0.30 and 0.82 for predicting no change", "least_change_taken_as_resolved": "0.45 eV"}}}, "no_result": "The electrons did not reach self-consistency.", "run_times": ["structure search with the learned potential PET-MAD and D3 (88 atoms): 176 s on 16 vCPUs (AMD EPYC).", "r²SCAN+rVV10 relaxation of a slab in our DFT code, 2 runs (16 to 88 atoms): 765 to 18,833 s each on 16 vCPUs (Intel Xeon).", "a step, with no result, 2 runs: 5,057 to 7,503 s each on 16 vCPUs (AMD EPYC, Intel Xeon).", "r²SCAN+rVV10 relaxation of a slab in our DFT code, 2 runs (72 atoms): 133 to 217 s each on 16 vCPUs (Intel Xeon).", "r²SCAN+rVV10 single point of a slab in our DFT code (16 atoms): 150 s on 16 vCPUs (Intel Xeon).", "r²SCAN+rVV10 single point of a slab in our DFT code, 2 runs (72 atoms): 149 to 283 s each on 16 vCPUs (Intel Xeon)."]}